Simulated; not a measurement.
{"formula": "C10H18N4O6", "space_group": "P-1", "property": "spin–orbit splittings at the band edges", "method": {"name": "r²SCAN with spin–orbit coupling", "program": "dft", "known_error": "In our tests on 11 semiconductors with no atom heavier than tellurium, r²SCAN's split-off energies were typically 5% under the measured ones (in Carrier and Wei, arXiv:cond-mat/0403409), while its gaps are usually too narrow, and its spin splittings have had only one test against measurement (Sakano et al., arXiv:1205.3005)."}, "notes": ["The bands, and so the gap, were made self-consistent with spin–orbit coupling, with no atom moved.", "The crystal has an inversion, which with time reversal keeps every level twofold, so no band's spins are split.", "Coordinates of k are in the reciprocal axes of the conventional cell.", "The remaining notes are on the crystal's structure and ground state.", "In a crystal of molecules, the gap in r²SCAN+rVV10 was typically 35 to 45% narrower than by G₀W₀ in our tests."], "values": {"r²SCAN_gap_without_the_coupling_eV": 4.69, "r²SCAN_gap_with_the_coupling_eV": 4.69, "valence_top_at": "zone-boundary point k = (0.5, −0.5, 0.5)", "conduction_bottom_at": "near k = (0.42, 0.17, −0.17)", "valence_spin_splitting_meV": 0, "valence_spin_splitting_coefficient_α_eV_Å": 0, "conduction_spin_splitting_meV": 0, "conduction_spin_splitting_coefficient_α_eV_Å": 0}, "structure": {"cell": {"a": 5.425, "b": 9.409, "c": 12.681, "alpha": 104.23, "beta": 92.9, "gamma": 94.81}, "sites": [["C", "2i", 0.0336, 0.2888, 0.4037], ["C", "2i", 0.0928, 0.0591, 0.9903], ["C", "2i", 0.0997, 0.4875, 0.7924], ["C", "2i", 0.2189, 0.4528, 0.0949], ["C", "2i", 0.2151, 0.0994, 0.2929], ["C", "2i", 0.2337, 0.6218, 0.1388], ["C", "2i", 0.2694, 1.0011, 0.9063], ["C", "2i", 0.269, 0.3522, 0.3617], ["C", "2i", 0.4079, 0.1799, 0.5921], ["C", "2i", 0.444, 0.9209, 0.4848], ["H", "2i", 0.0021, 0.8583, 0.0391], ["H", "2i", 0.0754, 0.9481, 0.6226], ["H", "2i", -0.007, 0.7377, 0.2585], ["H", "2i", 0.0252, 0.3312, 0.4916], ["H", "2i", 0.069, 0.7019, 0.8688], ["H", "2i", 0.1333, 0.6873, 0.6384], ["H", "2i", 0.2017, 0.118, 0.0656], ["H", "2i", 0.1918, 0.6752, 0.0735], ["H", "2i", 0.2245, 0.4204, 0.0062], ["H", "2i", 0.2372, 0.4465, 0.3293], ["H", "2i", 0.2569, 0.911, 0.4451], ["H", "2i", 0.3705, 0.4072, 0.1316], ["H", "2i", 0.384, 0.3872, 0.6591], ["H", "2i", 0.4164, 0.6685, 0.1774], ["H", "2i", 0.4198, 0.3856, 0.426], ["H", "2i", 0.4898, 0.2235, 0.2405], ["H", "2i", 0.4249, 0.878, 0.5569], ["H", "2i", 0.4384, 0.9389, 0.1606], ["O", "2i", 0.2379, 0.1373, 0.6407], ["O", "2i", 0.2489, 0.8741, 0.8491], ["O", "2i", 0.2468, 0.9712, 0.242], ["O", "2i", 0.2806, 0.507, 0.7382], ["O", "2i", 0.4474, 0.1012, 0.9002], ["O", "2i", 0.4819, 0.3192, 0.6031], ["N", "2i", 0.0202, 0.5958, 0.871], ["N", "2i", 0.0451, 0.6393, 0.2175], ["N", "2i", 0.0618, 0.1315, 0.3746], ["N", "2i", 0.3267, 0.2261, 0.2767]], "relaxed_in": "r²SCAN+rVV10", "starting_structure": "a measured one from the Crystallography Open Database"}, "ground_state": {"method": "r²SCAN+rVV10", "program": "dft", "energy_above_hull_meV_per_atom": 121, "magnetic_order": "none"}, "notes_on_the_results": {"notes": ["Without the coupling, neither edge is a threefold level that lies clear of the other bands, so no split-off energy is given.", "The remaining notes are on the crystal's structure and ground state.", "Its volume ends 5% smaller than in the measured structure from which it began. The calculation leaves out thermal and zero-point expansion."]}, "run_times": {"this_property": ["r²SCAN single point, 2 runs (76 atoms): 10 s (20 k-points) and 35 s (72 k-points) on 16 vCPUs (Intel Xeon).", "r²SCAN single point with band energies, 2 runs (76 atoms, 20 k-points): 19 s (bands at 31 k-points) and 90 s (bands at 82 k-points) on 16 vCPUs (Intel Xeon).", "r²SCAN+SOC single point with band energies (76 atoms, 20 k-points, with a search for the band edges over many further k-points): 53 s on 16 vCPUs (Intel Xeon).", "Together these used 55 vCPU-minutes."]}}